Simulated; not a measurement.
{"formula": "ScGa3N4", "space_group": "Cm", "property": "point defect", "of": {"defect": "Ho on Sc's site"}, "method": {"name": "r²SCAN supercell at one k-point, searched from several starting structures in PBEsol, relaxed in VASP, given its energies by single points in our DFT code, corrected for its size, and set against HSE06's band edges, with VASP's changes of energy in a larger supercell of 144 atoms, with the 4f electrons of Ho held in the core, as many as Ho³⁺ has", "program": "VASP 6.6.1 for the supercells' structures, with our DFT code for their energies, our DFT code for the band edges and the permittivity, and pydefect 0.10.1 for the correction", "known_error": "This sort of defect wasn't checked systematically, but donors' levels deeper than 0.1 eV were 0.4 eV from measured ones on average, and anion vacancies' 0.6 eV; any level at which the 4f shell of Ho gains or loses an electron is missing, and so is any charge that needs one, and localised holes were up to 0.8 eV too deep; formation energies were 0.5 eV off for Schottky and Frenkel pairs, nearly all in halides, and a like calculation of neutral oxygen vacancies was 0.8 eV off; those tests had no larger supercell. All those tests but the oxygen vacancies' had VASP's energies for the supercells, and not our DFT code's. The cells weren't relaxed again in our DFT code, which would usually change the energies only slightly. A capture's relaxation and emission peak are more sensitive to that."}, "notes": ["Charges from +2 to −2 were calculated, in a supercell of 72 atoms whose images lie 9.8 Å apart. There, at one mean-value k-point, away from Γ, VASP relaxed 20 defect structures with PBEsol, and then, with r²SCAN, the best at each charge that the defect held. A relaxation stops, often at its first step in the second functional, once it is predicted to gain under 4 meV more in the first or 8 meV in the second, and that gain is counted. One that runs out of steps may have up to 50 meV left. The size correction (after Kumagai and Oba) uses a static permittivity of 10.5 to 11.8 by axis.", "The 4f electrons of Ho are held in the core, so any band edge, level or trapping that they would bring is left out.", "An electron that might trap itself beside it wasn't sought. Only the nearest neighbours are listed, so longer bonds may be left out. HSE06 often makes so wide a gap too narrow, by a few tenths of an eV or, in the widest, by over 2 eV, so levels may lie further from one edge or both than is given, and one just inside the true gap may be missed. The edges' error also passes into the formation energies of charged states, and of those with a shallow or localised carrier.", "The remaining notes are on the crystal's structure and ground state.", "The gap in r²SCAN is typically 20 to 30% too narrow, by our tests."], "caution": "Some of these results are doubtful; see the notes after them.", "values": {"host_band_gap_eV": 3.39, "stable_charges": [1, 0], "transition_levels": [{"charges": "+1/0", "above_valence_band_eV": 0.26, "below_conduction_band_eV": 3.13, "kind": "hole localised at the defect"}], "formation_energy_with_fermi_level_at_valence_band_top_eV": {"+1": 0.28, "0": 0.54}, "formation_energy_with_fermi_level_in_mid_gap_eV": 0.54, "growth_for_these_energies": {"favours_the_defect": "most", "chemical_potentials_from_elements_at_0_K_eV": {"Ho": -2.78, "Sc": -3.05}, "in_equilibrium_with": ["the phases into which the crystal would decompose, in its place", "solid GaN from the Materials Project", "solid HoN from the Materials Project"]}, "unpaired_electrons_outside_4f_shells": {"+1": 1, "0": 0}, "capture_of_a_carrier": {"charge_before": 1, "captures": "electron", "zero_phonon_line_eV": 3.13, "relaxation_energy_eV": 0.5, "mean_phonon_energy_meV": 54, "huang_rhys_factor": 9.3, "classical_barrier_to_nonradiative_capture_eV": 3.44, "emission_peak_if_radiative_eV": 2.63, "emission_width_at_300_K_eV": 0.44}}, "structure": {"cell": {"a": 11.922, "b": 3.263, "c": 5.664, "beta": 118.33}, "sites": [["Sc", "2a", 0, 0, 0], ["Ga", "2a", 0.2433, 0, 0.9038], ["Ga", "2a", 0.4974, 0, 0.4916], ["Ga", "2a", 0.7493, 0, 0.4161], ["N", "2a", 0.057, 0, 0.7067], ["N", "2a", 0.3067, 0, 0.3015], ["N", "2a", 0.5645, 0, 0.242], ["N", "2a", 0.8014, 0, 0.8011]], "relaxed_in": "r²SCAN", "starting_structure": "an ordered model of a disordered alloy, made by putting other elements into a structure from the Materials Project or the Crystallography Open Database and relaxing it with the learned potential PET-OMat"}, "ground_state": {"method": "r²SCAN", "program": "our DFT code", "energy_above_hull_meV_per_atom": 135, "magnetic_order": "none"}, "notes_on_the_results": {"notes": ["Aligned by the mean electrostatic potential, HSE06's valence-band top lies 0.54 eV below r²SCAN's, and its conduction-band bottom 0.28 eV above r²SCAN's, whose gap is 2.57 eV with the supercell's settings. Unless it is said below, a deep level stays put while those edges move, so its depth changes by that edge's shift.", "The formation energies and levels are from single points in our DFT code with r²SCAN, at the same k-point, on the structures that VASP relaxed: the perfect cell's and the defect's at charges of +2, +1 and 0, and also as the trapped hole distorts it. The elements' energies are our DFT code's too, as the chemical potentials are. The structures, the spins, the orbitals that decide which states count, the changes in the larger supercell and the relaxation that follows a capture are VASP's. So are r²SCAN's own gap and band edges above. Our DFT code holds the 4f electrons of Ho in the core too, with an f projector that was set by agreement with VASP.", "With r²SCAN, VASP also relaxed the states that are stable or nearly so in a larger supercell, of 144 atoms whose images lie 12.4 Å apart, and corrected them likewise. That changed their energies by −0.02 eV at +1 with the hole trapped and −0.02 eV at 0. The results include those changes, while the structures, the relaxation that follows a capture and any other state's energy are the first cell's. Counting from the valence-band top, the first cell alone gave (+1/0) at 0.26 eV.", "At the level (+1/0) the hole is localised on and around one N (one with 3 Ga and 1 Ho neighbours). Its energy is taken from the orbital that it empties, in the distorted cell with that orbital filled, since r²SCAN would spread it out, and moves with the valence-band top from r²SCAN to HSE06.", "At a charge of 0, it has 4 N at 2.15 to 2.19 Å, where Sc had 4 N at 2.03 to 2.08 Å. At a charge of +1 the defect has the localised hole. 40% of its orbital is on one N, with 23% on one Ho nearby. The N's 3 bonds to Ga, of 1.94 Å, lengthen by between 0.04 and 0.07 Å, and its bond to Ho, of 2.18 Å, lengthens by 0.04 Å.", "These energies put the crystal 135 meV per atom above its competing phases of other formulas, so it is taken as level with them, which narrows the chemical potentials' range or fixes them.", "At a charge of +1 the defect can capture an electron from the conduction-band bottom, which frees 3.13 eV. The atoms then move, by 2.5 amu^½ Å in mass-weighted distance, and give 0.50 eV to phonons, so the emission peaks at 2.63 eV. Of that relaxation, 0.14 eV is the correction for the cell's size, mostly for the ions' polarisation beyond it. The motion and its forces are only those within the cell. By the forces that set off that motion, the phonons' mean energy is 54 meV, and so the Huang–Rhys factor is 9.3. That makes the band 0.39 eV wide at half its height in the cold, and 0.44 eV at 300 K. The two states' parabolas cross 3.4 eV up, which is the classical barrier to capture without light. Any error in HSE06's gap passes into these energies. Stiff modes rule the phonons' mean energy, so the Huang–Rhys factor is a lower bound. This isn't the light of a transition within Ho's own d or f shells, which wasn't calculated. In our tests in GaN, this method's emission peaks were 0.15 to 0.9 eV too low.", "N₂ is taken as no richer than at 1000 K and 1 bar, and all else is at 0 K. No growth is in equilibrium with so unstable a crystal. Its own atoms' chemical potentials are on average 0.14 eV higher than those that are used, and one element's may be several times that, which would shift the formation energies, but not the levels."]}, "run_times": {"this_property": ["Our DFT code, r²SCAN single point, 2 runs: 5 s (8 atoms, 96 k-points) and 18 s (72 atoms, 1 k-point) on 4 vCPUs (Intel Xeon).", "Our DFT code, r²SCAN single point, 4 runs (72 atoms, 1 k-point): from 7 s to 13 s (spin-polarised, charged cell) on 16 vCPUs (Intel Xeon), summing to 35 s.", "Our DFT code, HSE06 single point with band energies (8 atoms, 108 k-points, bands at 4 k-points): 42 s on 16 vCPUs (AMD EPYC).", "Our DFT code, r²SCAN single point with band energies, 2 runs (8 atoms, 225 k-points): 8 s (bands at 4 k-points) and 9 s (bands at 19 k-points) on 4 vCPUs.", "Our DFT code, r²SCAN DFPT Γ-point phonons, permittivity and Born charges with their ground state (8 atoms, 160 k-points, further k-points of its own for the field's response): 17 s on 16 vCPUs (AMD EPYC).", "pydefect, finite-size charge corrections, 28 runs: 2 to 5 s each on 4 vCPUs, summing to 68 s.", "Its runs, timed or not, include those on the perfect crystal, and any on an element, but not those behind its hull of competing phases."]}}